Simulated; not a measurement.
{"material": "amorphous Hf₀.₈Si₀.₂O₁.₄₅N₀.₃₆ on SiGe", "family": "amorphous insulators on silicon, germanium and other cubic channels", "design": {"channel": "SiGe", "host": "Hf", "guest": "Si", "share": 0.2, "nitrogen": 0.2}, "what": "one periodic stack of amorphous Hf₀.₈Si₀.₂O₁.₄₅N₀.₃₆ and SiGe(001), with two interfaces", "formula": "Hf36Ge44N20O76Si53", "method": "A stack is periodic, with two abrupt interfaces on SiGe(001), and has no native oxide, interlayer, hydrogen or fixed charge. The insulator has just enough extra anions to take the electrons of the faces' cut bonds. The channel is an unstrained, ordered cell of eight atoms, and not a random alloy. The insulator was melted and quenched between the faces by the learned potential PET-MAD, with every mass set to 25 u, under restraints that keep the channel whole, its back bonds free of anions, the anions apart and the film unpolarised. Then r²SCAN relaxed it for up to about eight steps at one k-point, with the channel's inner planes held, and lined up the two sides by the potentials at their atoms. The insulator's edges are medians over 6 cells of the glass alone, which PET-MAD quenched and r²SCAN relaxed. They are from PBE0 with 1/ε∞ of exact exchange, in one snapshot of PET-MAD's zero-point and 300 K vibrations. The channel's edges are HSE06's at r²SCAN's lattice, with the valence edge raised as spin–orbit coupling raises r²SCAN's. The code is our DFT code, but for the channel's lattice and spin–orbit shift and the glass's ε∞, which are VASP's.", "check_against_measurements": {"summary": "This method failed its check, against internal photoemission from one group on 12 channels and photoemission from seven groups on silicon. Between channels, a change in the insulator's conduction edge over the channel's valence edge was 0.68 eV off (root mean square), where 0.5 was allowed and predicting no change gives 0.70. A change of insulator was 0.69 eV off for electrons, against 0.64, and 0.87 for holes, against 0.92. Without silica, both were about twice as far off as predicting no change. Against internal photoemission, the conduction edges of insulators other than silica lay 0.5 eV too low on silicon, on average, and 0.5 eV too high on germanium. Barriers for holes were 0.7 eV too high on average, and Al₂O₃'s and HfO₂'s on silicon 0.9 to 2.3 eV too high. Nine of the alloy channels weren't compared, SiGe among them. The channel's gap, which the barrier for electrons subtracts, is unchecked, as are the density, the permittivity and the bonds.", "properties": {}}, "caveats": ["The potential feels no long-range field, and it sets where the ions near the interface end up, and so the interface's dipole. Melting eight pairs again in r²SCAN moved their mean barriers by up to 0.7 eV, and the standard errors leave that out.", "A stack has a gap if r²SCAN gives it over 0.3 eV at its one k-point. The others are averaged in, and the mean is unsound if they are the majority.", "By our own rule, a cell is partly crystallised if its cations' strongest Bragg peak is over half a perfect crystal's. Glassy ones have 0.15 to 0.4 of it, and some lie between.", "The hybrid's gaps of these glasses can miss those of real films by about 2 eV either way. Silica's is 9.9 eV against a measured 8.9 (Afanas'ev and Stesmans, 2000)."], "this_stack": {"electron_barrier_ev": 2.357, "hole_barrier_ev": 2.052, "r2scan_gap_at_one_k_point_ev": 0.452}, "mean_of_all_stacks": {"electron_barrier_ev": 2.209, "hole_barrier_ev": 2.201, "percent_with_a_gap": 60.0}, "partly_crystallised": false, "strongest_bragg_peak_of_the_cations": 0.222, "mean_atom_of_the_channel_faces": {"bonds_to_insulator_anions": 1.875, "bonds_to_insulator_cations": 0.0, "bonds_along_the_face": 0.0, "share_with_under_four_bonds": 0.125}, "largest_force_left_ev_angstrom": 0.107, "quench_ps": 13.8, "structure_from_learned_potential": {"lattice_angstrom": [[11.106, 0.0, 0.0], [0.0, 11.106, 0.0], [0.0, 0.0, 32.26]], "sites_fractional": [["Si", 0.0228, 0.0135, 0.4262], ["Ge", 0.2058, 0.2409, 0.4276], ["Si", 0.0294, 0.5394, 0.4357], ["Ge", 0.2252, 0.7424, 0.4347], ["Si", 0.5239, 0.0282, 0.4214], ["Ge", 0.7481, 0.2217, 0.4299], ["Si", 0.5217, 0.5294, 0.4344], ["Ge", 0.7247, 0.7592, 0.4425], ["Si", 0.1088, 0.3892, 0.3854], ["Ge", 0.375, 0.1436, 0.3868], ["Si", 0.1202, 0.8704, 0.3852], ["Ge", 0.3769, 0.6298, 0.3903], ["Si", 0.6338, 0.3861, 0.3921], ["Ge", 0.8866, 0.1228, 0.3827], ["Si", 0.6264, 0.8753, 0.3849], ["Ge", 0.8741, 0.6418, 0.3943], ["Si", 0.0031, 0.2553, 0.3422], ["Ge", 0.2509, 0.0031, 0.3454], ["Si", 0.998, 0.7473, 0.3445], ["Ge", 0.2503, 0.503, 0.3454], ["Si", 0.5096, 0.2612, 0.3457], ["Ge", 0.7503, 0.9996, 0.3429], ["Si", 0.501, 0.7499, 0.3446], ["Ge", 0.757, 0.5068, 0.3473], ["Si", 0.1223, 0.125, 0.3012], ["Ge", 0.3778, 0.375, 0.3012], ["Si", 0.1223, 0.625, 0.3012], ["Ge", 0.3778, 0.875, 0.3012], ["Si", 0.6223, 0.125, 0.3012], ["Ge", 0.8778, 0.375, 0.3012], ["Si", 0.6223, 0.625, 0.3012], ["Ge", 0.8778, 0.875, 0.3012], ["Si", 0.0027, 0.0, 0.2582], ["Ge", 0.2472, 0.25, 0.2582], ["Si", 0.0027, 0.5, 0.2582], ["Ge", 0.2472, 0.75, 0.2582], ["Si", 0.5027, 0.0, 0.2582], ["Ge", 0.7472, 0.25, 0.2582], ["Si", 0.5027, 0.5, 0.2582], ["Ge", 0.7472, 0.75, 0.2582], ["Si", 0.1223, 0.375, 0.2152], ["Ge", 0.3778, 0.125, 0.2152], ["Si", 0.1223, 0.875, 0.2152], ["Ge", 0.3778, 0.625, 0.2152], ["Si", 0.6223, 0.375, 0.2152], ["Ge", 0.8778, 0.125, 0.2152], ["Si", 0.6223, 0.875, 0.2152], ["Ge", 0.8778, 0.625, 0.2152], ["Si", 0.0027, 0.25, 0.1721], ["Ge", 0.2472, 0.0, 0.1721], ["Si", 0.0027, 0.75, 0.1721], ["Ge", 0.2472, 0.5, 0.1721], ["Si", 0.5027, 0.25, 0.1721], ["Ge", 0.7472, 0.0, 0.1721], ["Si", 0.5027, 0.75, 0.1721], ["Ge", 0.7472, 0.5, 0.1721], ["Si", 0.1223, 0.125, 0.1291], ["Ge", 0.3778, 0.375, 0.1291], ["Si", 0.1223, 0.625, 0.1291], ["Ge", 0.3778, 0.875, 0.1291], ["Si", 0.6223, 0.125, 0.1291], ["Ge", 0.8778, 0.375, 0.1291], ["Si", 0.6223, 0.625, 0.1291], ["Ge", 0.8778, 0.875, 0.1291], ["Si", 0.9979, 0.0016, 0.0868], ["Ge", 0.249, 0.2519, 0.0854], ["Si", 0.0088, 0.4948, 0.0896], ["Ge", 0.2496, 0.75, 0.0855], ["Si", 0.4963, 0.005, 0.0865], ["Ge", 0.7456, 0.251, 0.0844], ["Si", 0.5057, 0.5002, 0.082], ["Ge", 0.7479, 0.7469, 0.0857], ["Si", 0.1204, 0.376, 0.0439], ["Ge", 0.38, 0.1343, 0.0405], ["Si", 0.1206, 0.88, 0.0456], ["Ge", 0.3751, 0.6253, 0.0393], ["Si", 0.6325, 0.3769, 0.0365], ["Ge", 0.8751, 0.1221, 0.0421], ["Si", 0.6121, 0.8746, 0.0463], ["Ge", 0.8893, 0.6132, 0.0478], ["Si", 0.9992, 0.251, 0.0017], ["Ge", 0.2145, 0.0327, 0.002], ["Si", 0.027, 0.7278, 0.007], ["Ge", 0.2218, 0.5182, 0.9964], ["Si", 0.5276, 0.2318, 0.9953], ["Ge", 0.7222, 0.0095, 0.0011], ["Si", 0.4985, 0.7572, 0.9988], ["Ge", 0.8135, 0.4606, 0.9963], ["N", 0.2304, 0.9899, 0.9501], ["N", 0.91, 0.3413, 0.9707], ["O", 0.4646, 0.4694, 0.6174], ["N", 0.146, 0.3697, 0.7367], ["Hf", 0.3592, 0.3458, 0.5057], ["O", 0.1074, 0.7057, 0.5653], ["O", 0.4672, 0.0527, 0.898], ["Hf", 0.2282, 0.6646, 0.5246], ["O", 0.7019, 0.0027, 0.8708], ["O", 0.7819, 0.028, 0.6405], ["O", 0.4592, 0.9578, 0.459], ["O", 0.1579, 0.6197, 0.7215], ["Hf", 0.4878, 0.7945, 0.5998], ["O", 0.9038, 0.5217, 0.7187], ["O", 0.0018, 0.1448, 0.7203], ["Hf", 0.4547, 0.842, 0.5052], ["Hf", 0.3616, 0.042, 0.6659], ["O", 0.3665, 0.53, 0.6993], ["Si", 0.9359, 0.3535, 0.9157], ["O", 0.0025, 0.8617, 0.7453], ["O", 0.4582, 0.9618, 0.6175], ["Hf", 0.5233, 0.5496, 0.6731], ["Hf", 0.0675, 0.7751, 0.8196], ["N", 0.01, 0.1723, 0.6104], ["O", 0.4783, 0.9869, 0.7108], ["Si", 0.6341, 0.6776, 0.7631], ["Hf", 0.3636, 0.9175, 0.9147], ["O", 0.3994, 0.7109, 0.549], ["Hf", 0.4908, 0.3218, 0.8012], ["Hf", 0.5953, 0.0674, 0.8283], ["O", 0.3634, 0.9562, 0.5416], ["Hf", 0.7798, 0.4136, 0.6736], ["Si", 0.8464, 0.9344, 0.6726], ["O", 0.5857, 0.6514, 0.4532], ["O", 0.5941, 0.3829, 0.6759], ["O", 0.4656, 0.4447, 0.4704], ["O", 0.5626, 0.6848, 0.8054], ["O", 0.8238, 0.5665, 0.9543], ["O", 0.7291, 0.0027, 0.7884], ["Si", 0.1332, 0.1232, 0.5857], ["Hf", 0.8482, 0.9134, 0.8803], ["Si", 0.7723, 0.7109, 0.6319], ["N", 0.0088, 0.4853, 0.5705], ["Hf", 0.3028, 0.3985, 0.5975], ["Si", 0.2315, 0.3145, 0.8509], ["Hf", 0.2984, 0.7061, 0.6994], ["O", 0.3026, 0.6036, 0.801], ["N", 0.0161, 0.6198, 0.7903], ["N", 0.9119, 0.8686, 0.8238], ["O", 0.838, 0.454, 0.7936], ["Hf", 0.9201, 0.1698, 0.6645], ["O", 0.4082, 0.7723, 0.7422], ["Hf", 0.7587, 0.7402, 0.9557], ["Hf", 0.8321, 0.864, 0.7678], ["O", 0.8171, 0.0232, 0.5494], ["Hf", 0.3942, 0.1173, 0.5743], ["N", 0.2605, 0.4797, 0.5405], ["N", 0.1416, 0.0949, 0.4457], ["O", 0.7832, 0.2469, 0.7025], ["O", 0.7167, 0.5859, 0.6516], ["O", 0.2415, 0.0507, 0.6118], ["O", 0.2312, 0.8458, 0.8045], ["O", 0.0821, 0.6103, 0.6406], ["O", 0.9837, 0.9916, 0.9055], ["Hf", 0.7851, 0.1526, 0.7564], ["Si", 0.4983, 0.893, 0.748], ["N", 0.2661, 0.8189, 0.4847], ["N", 0.112, 0.6308, 0.9776], ["O", 0.6228, 0.1258, 0.9836], ["O", 0.0187, 0.4734, 0.9088], ["N", 0.4651, 0.9374, 0.7973], ["Hf", 0.3959, 0.7497, 0.8165], ["O", 0.1393, 0.4086, 0.8299], ["Hf", 0.1663, 0.5185, 0.7796], ["N", 0.65, 0.2212, 0.7892], ["O", 0.2, 0.2013, 0.8197], ["O", 0.7858, 0.6771, 0.7693], ["Hf", 0.444, 0.2283, 0.895], ["O", 0.01, 0.2365, 0.9032], ["Hf", 0.2334, 0.0177, 0.498], ["O", 0.8161, 0.3667, 0.8878], ["N", 0.106, 0.0523, 0.5395], ["O", 0.9864, 0.9765, 0.6665], ["Hf", 0.0716, 0.4816, 0.685], ["Hf", 0.7447, 0.3488, 0.8317], ["Hf", 0.3067, 0.3072, 0.6989], ["O", 0.2408, 0.1356, 0.7011], ["O", 0.9634, 0.4602, 0.4713], ["N", 0.2044, 0.3285, 0.4753], ["O", 0.3849, 0.783, 0.8753], ["O", 0.6208, 0.1241, 0.4391], ["O", 0.3708, 0.3652, 0.8495], ["Hf", 0.9248, 0.3344, 0.5924], ["Hf", 0.9998, 0.6407, 0.9224], ["O", 0.9472, 0.9703, 0.4666], ["Si", 0.8905, 0.5638, 0.768], ["O", 0.2258, 0.2422, 0.5754], ["O", 0.2476, 0.2459, 0.8959], ["O", 0.2336, 0.0031, 0.8701], ["O", 0.0816, 0.7237, 0.8777], ["Hf", 0.6856, 0.9854, 0.5855], ["N", 0.9549, 0.3635, 0.6575], ["O", 0.8275, 0.7383, 0.8998], ["O", 0.4687, 0.283, 0.9532], ["O", 0.4429, 0.3073, 0.5647], ["O", 0.977, 0.2697, 0.5337], ["O", 0.6008, 0.6776, 0.9754], ["O", 0.3552, 0.1569, 0.5107], ["N", 0.7512, 0.3307, 0.6143], ["O", 0.8243, 0.2044, 0.4766], ["O", 0.9094, 0.2218, 0.7941], ["O", 0.8081, 0.9891, 0.7177], ["Hf", 0.1223, 0.0964, 0.9124], ["O", 0.1527, 0.0518, 0.7707], ["O", 0.5805, 0.1343, 0.5843], ["O", 0.4273, 0.7087, 0.651], ["O", 0.7451, 0.921, 0.9556], ["O", 0.9381, 0.7778, 0.9701], ["O", 0.4323, 0.8445, 0.9668], ["O", 0.5976, 0.2448, 0.8652], ["O", 0.0976, 0.1563, 0.9803], ["Hf", 0.565, 0.3047, 0.6176], ["O", 0.2145, 0.3997, 0.6522], ["Hf", 0.9311, 0.0973, 0.512], ["N", 0.1388, 0.6199, 0.4625], ["O", 0.408, 0.3226, 0.7479], ["Hf", 0.106, 0.9782, 0.7156], ["Hf", 0.0767, 0.4063, 0.5149], ["Si", 0.0199, 0.6204, 0.5947], ["O", 0.6046, 0.582, 0.7284], ["O", 0.583, 0.887, 0.5443], ["O", 0.8278, 0.7918, 0.6713], ["O", 0.2424, 0.8854, 0.6883], ["O", 0.633, 0.8204, 0.7449], ["N", 0.6645, 0.7983, 0.6115], ["Hf", 0.0783, 0.2269, 0.7718], ["N", 0.4127, 0.2152, 0.6462], ["Hf", 0.2884, 0.0267, 0.8126], ["O", 0.4242, 0.1533, 0.8243], ["O", 0.6044, 0.4461, 0.8193], ["O", 0.886, 0.6817, 0.6016]]}, "structure_after_r2scan": {"lattice_angstrom": [[11.106, 0.0, 0.0], [0.0, 11.106, 0.0], [0.0, 0.0, 32.26]], "sites_fractional": [["Si", 0.0183, 0.0095, 0.4266], ["Ge", 0.2023, 0.2375, 0.4286], ["Si", 0.0278, 0.5316, 0.4359], ["Ge", 0.2218, 0.7386, 0.4352], ["Si", 0.5257, 0.0179, 0.4221], ["Ge", 0.7449, 0.2157, 0.4297], ["Si", 0.5218, 0.5147, 0.4326], ["Ge", 0.7255, 0.7437, 0.4466], ["Si", 0.1102, 0.3864, 0.3846], ["Ge", 0.3737, 0.1358, 0.3875], ["Si", 0.1184, 0.8677, 0.3854], ["Ge", 0.3775, 0.6271, 0.3911], ["Si", 0.6322, 0.3768, 0.3904], ["Ge", 0.8842, 0.119, 0.3824], ["Si", 0.6328, 0.8651, 0.3856], ["Ge", 0.8722, 0.6384, 0.3931], ["Si", 0.0012, 0.2532, 0.3426], ["Ge", 0.2484, 0.0003, 0.3456], ["Si", 0.9971, 0.7453, 0.3446], ["Ge", 0.2501, 0.5031, 0.3454], ["Si", 0.5056, 0.2552, 0.3458], ["Ge", 0.7469, 0.9961, 0.343], ["Si", 0.501, 0.7489, 0.3452], ["Ge", 0.7549, 0.5034, 0.3471], ["Si", 0.1223, 0.125, 0.3012], ["Ge", 0.3778, 0.375, 0.3012], ["Si", 0.1223, 0.625, 0.3012], ["Ge", 0.3778, 0.875, 0.3012], ["Si", 0.6223, 0.125, 0.3012], ["Ge", 0.8778, 0.375, 0.3012], ["Si", 0.6223, 0.625, 0.3012], ["Ge", 0.8778, 0.875, 0.3012], ["Si", 0.0027, 0.0, 0.2582], ["Ge", 0.2472, 0.25, 0.2582], ["Si", 0.0027, 0.5, 0.2582], ["Ge", 0.2472, 0.75, 0.2582], ["Si", 0.5027, 0.0, 0.2582], ["Ge", 0.7472, 0.25, 0.2582], ["Si", 0.5027, 0.5, 0.2582], ["Ge", 0.7472, 0.75, 0.2582], ["Si", 0.1223, 0.375, 0.2152], ["Ge", 0.3778, 0.125, 0.2152], ["Si", 0.1223, 0.875, 0.2152], ["Ge", 0.3778, 0.625, 0.2152], ["Si", 0.6223, 0.375, 0.2152], ["Ge", 0.8778, 0.125, 0.2152], ["Si", 0.6223, 0.875, 0.2152], ["Ge", 0.8778, 0.625, 0.2152], ["Si", 0.0027, 0.25, 0.1721], ["Ge", 0.2472, 0.0, 0.1721], ["Si", 0.0027, 0.75, 0.1721], ["Ge", 0.2472, 0.5, 0.1721], ["Si", 0.5027, 0.25, 0.1721], ["Ge", 0.7472, 0.0, 0.1721], ["Si", 0.5027, 0.75, 0.1721], ["Ge", 0.7472, 0.5, 0.1721], ["Si", 0.1223, 0.125, 0.1291], ["Ge", 0.3778, 0.375, 0.1291], ["Si", 0.1223, 0.625, 0.1291], ["Ge", 0.3778, 0.875, 0.1291], ["Si", 0.6223, 0.125, 0.1291], ["Ge", 0.8778, 0.375, 0.1291], ["Si", 0.6223, 0.625, 0.1291], ["Ge", 0.8778, 0.875, 0.1291], ["Si", 0.9967, 0.0013, 0.0872], ["Ge", 0.2507, 0.2503, 0.086], ["Si", 0.006, 0.4982, 0.0892], ["Ge", 0.2463, 0.7514, 0.0859], ["Si", 0.4944, 0.006, 0.0867], ["Ge", 0.7451, 0.2503, 0.0845], ["Si", 0.5065, 0.4981, 0.0828], ["Ge", 0.7465, 0.748, 0.0864], ["Si", 0.1161, 0.3689, 0.045], ["Ge", 0.3779, 0.1325, 0.0397], ["Si", 0.117, 0.8798, 0.0454], ["Ge", 0.3799, 0.6278, 0.0406], ["Si", 0.6308, 0.3755, 0.0361], ["Ge", 0.8733, 0.1195, 0.0421], ["Si", 0.6114, 0.875, 0.0474], ["Ge", 0.8844, 0.6162, 0.047], ["Si", 0.9964, 0.2463, 0.0016], ["Ge", 0.2135, 0.0288, 0.0022], ["Si", 0.0223, 0.7295, 0.0067], ["Ge", 0.208, 0.5317, 0.0076], ["Si", 0.5264, 0.2294, 0.9956], ["Ge", 0.7192, 0.0074, 0.002], ["Si", 0.5001, 0.7602, 0.9998], ["Ge", 0.8117, 0.4585, 0.9968], ["N", 0.2255, 0.983, 0.9505], ["N", 0.9072, 0.3382, 0.9714], ["O", 0.4511, 0.4603, 0.6187], ["N", 0.1372, 0.3568, 0.7374], ["Hf", 0.3544, 0.3411, 0.5061], ["O", 0.099, 0.6959, 0.566], ["O", 0.4667, 0.0442, 0.8987], ["Hf", 0.2204, 0.657, 0.5256], ["O", 0.6996, 0.9923, 0.8705], ["O", 0.7752, 0.0149, 0.6408], ["O", 0.4631, 0.9449, 0.4592], ["O", 0.1499, 0.6075, 0.7226], ["Hf", 0.483, 0.7823, 0.6012], ["O", 0.895, 0.5113, 0.7188], ["O", 0.9942, 0.1336, 0.7226], ["Hf", 0.4423, 0.84, 0.5076], ["Hf", 0.3521, 0.0259, 0.6663], ["O", 0.3577, 0.5189, 0.7007], ["Si", 0.9329, 0.3496, 0.9164], ["O", 0.9986, 0.8488, 0.7476], ["O", 0.4495, 0.9498, 0.6177], ["Hf", 0.5136, 0.5387, 0.6743], ["Hf", 0.0594, 0.7663, 0.8166], ["N", 0.998, 0.1611, 0.6114], ["O", 0.4696, 0.9712, 0.711], ["Si", 0.6251, 0.6625, 0.7642], ["Hf", 0.36, 0.9113, 0.9148], ["O", 0.3885, 0.7048, 0.55], ["Hf", 0.4857, 0.3102, 0.8006], ["Hf", 0.5894, 0.0543, 0.8284], ["O", 0.3516, 0.9547, 0.5417], ["Hf", 0.769, 0.4024, 0.6754], ["Si", 0.8413, 0.9225, 0.6729], ["O", 0.5999, 0.6275, 0.4506], ["O", 0.5837, 0.3716, 0.6763], ["O", 0.4625, 0.4339, 0.469], ["O", 0.5533, 0.6729, 0.8065], ["O", 0.8206, 0.5631, 0.9545], ["O", 0.7195, 0.9883, 0.7877], ["Si", 0.1221, 0.1135, 0.5871], ["Hf", 0.8466, 0.9051, 0.8791], ["Si", 0.7651, 0.6995, 0.6334], ["N", 0.0044, 0.4735, 0.5721], ["Hf", 0.2895, 0.3918, 0.5981], ["Si", 0.2273, 0.3048, 0.8515], ["Hf", 0.2885, 0.6945, 0.6996], ["O", 0.2909, 0.5946, 0.8032], ["N", 0.0074, 0.6069, 0.7905], ["N", 0.9027, 0.8571, 0.8225], ["O", 0.8314, 0.4381, 0.7931], ["Hf", 0.9132, 0.159, 0.6667], ["O", 0.3962, 0.7595, 0.7435], ["Hf", 0.7559, 0.7367, 0.9554], ["Hf", 0.8221, 0.85, 0.767], ["O", 0.8032, 0.0159, 0.5495], ["Hf", 0.3827, 0.1114, 0.5757], ["N", 0.2519, 0.473, 0.5403], ["N", 0.1352, 0.0936, 0.4453], ["O", 0.7752, 0.2353, 0.7041], ["O", 0.7064, 0.5762, 0.653], ["O", 0.231, 0.0392, 0.6121], ["O", 0.2262, 0.8381, 0.8061], ["O", 0.0809, 0.6, 0.6413], ["O", 0.9831, 0.9865, 0.9023], ["Hf", 0.7801, 0.1396, 0.7577], ["Si", 0.489, 0.8781, 0.7486], ["N", 0.2579, 0.8146, 0.4852], ["N", 0.1107, 0.6302, 0.9786], ["O", 0.6227, 0.1248, 0.9839], ["O", 0.0159, 0.4696, 0.9094], ["N", 0.4589, 0.9256, 0.7978], ["Hf", 0.3872, 0.7383, 0.818], ["O", 0.1325, 0.3954, 0.83], ["Hf", 0.1585, 0.5071, 0.7799], ["N", 0.6445, 0.2078, 0.7905], ["O", 0.1944, 0.1889, 0.8218], ["O", 0.7765, 0.6627, 0.7701], ["Hf", 0.4421, 0.2197, 0.8951], ["O", 0.0077, 0.2321, 0.9051], ["Hf", 0.2224, 0.0141, 0.4985], ["O", 0.8134, 0.3617, 0.8886], ["N", 0.0958, 0.0462, 0.5399], ["O", 0.9812, 0.9657, 0.6676], ["Hf", 0.0631, 0.4697, 0.6856], ["Hf", 0.7388, 0.3361, 0.8328], ["Hf", 0.2976, 0.2919, 0.6991], ["O", 0.2315, 0.1211, 0.701], ["O", 0.96, 0.4543, 0.4713], ["N", 0.1988, 0.3259, 0.4756], ["O", 0.3818, 0.7732, 0.8769], ["O", 0.6193, 0.1172, 0.4388], ["O", 0.3663, 0.3553, 0.849], ["Hf", 0.9131, 0.324, 0.594], ["Hf", 0.9948, 0.6372, 0.9214], ["O", 0.9446, 0.9652, 0.4671], ["Si", 0.882, 0.5506, 0.7683], ["O", 0.2141, 0.2337, 0.5773], ["O", 0.2446, 0.2402, 0.8971], ["O", 0.2339, 0.9955, 0.8715], ["O", 0.0723, 0.7185, 0.8758], ["Hf", 0.675, 0.9775, 0.5871], ["N", 0.9442, 0.3523, 0.6584], ["O", 0.8233, 0.7312, 0.8996], ["O", 0.4655, 0.2779, 0.9534], ["O", 0.4298, 0.3011, 0.5653], ["O", 0.9662, 0.2612, 0.5347], ["O", 0.5991, 0.6762, 0.9768], ["O", 0.3439, 0.1528, 0.5109], ["N", 0.74, 0.3221, 0.6157], ["O", 0.8196, 0.1987, 0.4764], ["O", 0.9026, 0.2069, 0.7968], ["O", 0.8035, 0.9778, 0.7179], ["Hf", 0.1199, 0.091, 0.9125], ["O", 0.1478, 0.0422, 0.7718], ["O", 0.569, 0.1264, 0.5848], ["O", 0.4206, 0.6983, 0.6522], ["O", 0.7439, 0.9168, 0.9573], ["O", 0.9366, 0.7746, 0.9686], ["O", 0.4298, 0.844, 0.968], ["O", 0.5956, 0.2363, 0.8666], ["O", 0.0965, 0.1532, 0.9807], ["Hf", 0.553, 0.2959, 0.6183], ["O", 0.2055, 0.3873, 0.6535], ["Hf", 0.9202, 0.0892, 0.5133], ["N", 0.1352, 0.6154, 0.4609], ["O", 0.4009, 0.3068, 0.7478], ["Hf", 0.0994, 0.9673, 0.7169], ["Hf", 0.0676, 0.3958, 0.5162], ["Si", 0.0142, 0.6092, 0.5961], ["O", 0.5955, 0.5649, 0.7301], ["O", 0.5704, 0.8781, 0.547], ["O", 0.8231, 0.7797, 0.6727], ["O", 0.2339, 0.8737, 0.6889], ["O", 0.6228, 0.8044, 0.7449], ["N", 0.6595, 0.7888, 0.6126], ["Hf", 0.0711, 0.2157, 0.7742], ["N", 0.403, 0.2011, 0.6465], ["Hf", 0.2838, 0.0173, 0.8134], ["O", 0.4207, 0.1434, 0.8253], ["O", 0.6002, 0.4337, 0.8186], ["O", 0.8796, 0.6676, 0.6037]]}, "definitions": "The barrier for holes is the channel's valence edge less the insulator's, and that for electrons is the insulator's conduction edge less the channel's. By our own rule, the glass's valence edge passes over one filled level for every 20 anions, which in oxides usually puts it 0.2 to 0.7 eV under the highest, and with nitrogen can put it further. Its conduction edge passes over up to as many empty levels that are spread over fewer than ten atoms.", "run_times": ["r²SCAN and HSE06 on the channel's crystal in our DFT code (8 atoms): 40 s on 16 vCPUs (AMD EPYC).", "melt, quench and vibrations of the glass with PET-MAD, 6 runs (99 atoms): 924 to 2,653 s each on 4 vCPUs (AMD EPYC, Intel Xeon).", "r²SCAN relaxation of the glass in our DFT code, 6 runs (99 atoms): 152 to 981 s each on 16 vCPUs (AMD EPYC, Intel Xeon).", "levels of the glass in our DFT code, once with HSE06 and twice with dielectric-dependent PBE0, 6 runs (99 atoms): 371 to 793 s each on 16 vCPUs (AMD EPYC, Intel Xeon).", "melt and quench of the insulator on the channel with PET-MAD, 10 runs (229 atoms): 506 to 1,579 s each on 16 vCPUs (AMD EPYC, Intel Xeon).", "r²SCAN relaxation of the stack in our DFT code, 10 runs (229 atoms): 292 to 938 s each on 16 vCPUs (AMD EPYC, Intel Xeon)."]}